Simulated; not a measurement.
{"formula": "Ce2OsPt3Si4", "space_group": "P-4m2", "property": "relaxed structure and formation energy", "method": {"name": "r²SCAN", "program": "dft", "known_error": "On alloys and other crystals with few anions or none in our tests, it missed measured formation enthalpies by 0.05 eV per atom and volumes by 1.5% on average. Its competing phases and elements may have used any of our builds. Put on one zero, their energies agreed within 0.13 meV per atom in nine of ten, but about one magnetic run in fifty ended in another state."}, "notes": ["A learned potential took the relaxation's first steps, and DFT finished it. No distortion of lower symmetry was looked for, except any that an order of spins or orbitals brings, so the crystal may be unstable against one.", "The values with spin–orbit coupling rest on a further run, with no atom moved and the spins started along c. All the others leave it out.", "The hull is built from a list of measured and predicted phases of these elements, in the same method. Most of those were relaxed by a learned potential and then loosely by DFT, which in a few left the potential's cell as it was.", "In our tests the cohesive energies of 22 transition metals missed by 0.4 eV per atom on average, and a compound carries its elements' errors in proportion.", "The states at the Fermi level are averaged over about 0.1 eV.", "A label such as Pt1 counts that element's sites, in the structure's order.", "The formation energy is relative to fcc Ce, hcp Os, fcc Pt and diamond Si.", "Our list of phases has no other structure of this formula, so none was compared.", "r²SCAN leaves the 4f electron of trivalent Ce at the Fermi level, which can make an insulator a metal. A partly filled 4f shell has several states in r²SCAN, and a calculation can end in one that is up to 0.1 eV per atom above the lowest.", "r²SCAN can give a metal moments that are too large, or that the real one lacks, and can choose the wrong order.", "The moment on Ce is the spin alone, without the orbital moment, which opposes the spin and is usually larger."], "values": {"formation_energy_eV_per_atom": -1.102, "energy_above_hull_meV_per_atom": 0, "cohesive_energy_eV_per_atom": 6.28, "band_gap_eV": 0.0, "states_at_fermi_level_per_eV_per_atom": 0.45, "unenhanced_sommerfeld_coefficient_mJ_per_K2_per_mol_of_atoms": 1.06, "density_g_per_cm3": 11.08, "volume_Å3_per_atom": 17.51, "magnetic_order": "antiferromagnetic", "kind_of_order_is_decided_in_this_method": true, "net_moment_μB_per_formula_unit": 0.0, "formation_energy_with_spin_orbit_eV_per_atom": -1.094, "band_gap_with_spin_orbit_eV": 0.0, "states_at_fermi_level_with_spin_orbit_per_eV_per_atom": 0.46, "dimensions_of_bonding": 3, "is_polar": false, "nearest_neighbours_Å": {"Pt–Si": 2.43, "Os–Si": 2.46, "Ce–Pt": 3.2}, "neighbours": {"Ce": "6 Pt (4 at 3.20 and 2 at 3.29 Å), 8 Si (4 at 3.21 and 4 at 3.22 Å) and 2 Os at 3.29 Å [1 more Si at 3.81 Å]", "Os": "4 Si at 2.46 Å, 4 Pt at 2.97 Å and 4 Ce at 3.29 Å", "Pt1": "4 Si at 2.46 Å, 4 Os at 2.97 Å and 4 Ce at 3.29 Å", "Pt2": "5 Si (4 at 2.43 and 1 at 2.46 Å) and 4 Ce at 3.20 Å", "Si1 and Si2": "4 Pt at 2.43 Å, 4 Si at 2.97 Å and 4 Ce at 3.21 Å", "Si3": "2 Os at 2.46 Å, 3 Pt at 2.46 Å and 4 Ce at 3.22 Å [1 more Ce at 3.81 Å]"}, "shortest_distances_of_other_pairs_Å": {"Pt–Pt": 3.86}, "lowest_mixture_of_other_formulas": [{"formula": "CePt2Si2", "space_group": "P4/nmm", "share_of_atoms": 0.75, "formation_energy_eV_per_atom": -1.177, "structure_is_from": "the Materials Project"}, {"formula": "CeOs2Si2", "space_group": "I4/mmm", "share_of_atoms": 0.25, "formation_energy_eV_per_atom": -0.775, "structure_is_from": "the Materials Project"}], "energy_above_that_mixture_meV_per_atom": -25}, "structure": {"cell": {"a": 4.199, "c": 9.935}, "sites": [["Ce", "2g", 0, 0.5, 0.2549], ["Os", "1a", 0, 0, 0], ["Pt", "1b", 0.5, 0.5, 0], ["Pt", "2g", 0, 0.5, 0.624], ["Si", "1c", 0.5, 0.5, 0.5], ["Si", "1d", 0, 0, 0.5], ["Si", "2g", 0, 0.5, 0.8714]], "relaxed_in": "r²SCAN", "before_relaxation": {"source": "a calculated one from the Alexandria database", "space_group": "P-4m2", "cell": {"a": 4.188, "c": 9.972}, "sites": [["Ce", "2g", 0, 0.5, 0.2501], ["Os", "1a", 0, 0, 0], ["Pt", "1b", 0.5, 0.5, 0], ["Pt", "2g", 0, 0.5, 0.6244], ["Si", "1c", 0.5, 0.5, 0.5], ["Si", "1d", 0, 0, 0.5], ["Si", "2g", 0, 0.5, 0.8688]]}}, "notes_on_the_results": {"notes": ["The relaxed crystal is itself among the listed phases, one from Alexandria."]}, "run_times": {"relaxation_and_ground_state": ["The learned potential PET-MAD, first guess at the structure, which DFT may not use (10 atoms): 13 s on 4 vCPUs (Intel Xeon).", "r²SCAN single point, 5 runs (10 atoms): from 19 s (256 k-points, light settings) to 73 s (486 k-points, spin-polarised) on 4 vCPUs (Intel Xeon), summing to 3.7 min.", "r²SCAN single point, 10 runs (spin-polarised): from 26 s (10 atoms, 576 k-points) to 3.0 min (20 atoms, 288 k-points) on 16 vCPUs (Intel Xeon), summing to 13 min.", "r²SCAN relaxation, 2 runs (10 atoms, spin-polarised): 26 s (256 k-points, 6 steps) and 47 s (486 k-points, 5 steps) on 16 vCPUs (Intel Xeon).", "r²SCAN single point with band energies (40 atoms, 144 k-points, bands at 42 k-points, spin-polarised): 4.1 min on 16 vCPUs (Intel Xeon).", "r²SCAN single point with density of states (40 atoms, 32 k-points, 256-point k-mesh for the density of states, spin-polarised): 2.1 min on 16 vCPUs (Intel Xeon).", "r²SCAN+SOC single point with density of states (40 atoms, 32 k-points, 256-point k-mesh for the density of states): 5.3 min on 16 vCPUs (Intel Xeon).", "Together these used 7.1 vCPU-hours."]}}